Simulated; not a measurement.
{"series": "Mo(CH2CHCH2)4* + O* → Mo(CH2CHCH2)3(CH2CHCH)* + OH* on Mo(110)", "what_changes": "the layer that covers the face", "about": "These values are gathered from the members' own records, and the series may have further members that aren't given here. A pair of members is compared in the methods that have both. The methods disagree on it if two put it in opposite orders, each by more than any stated margin, and it's otherwise too close to tell if one is within that margin. Signs are counted likewise. A percentage is null where the mean size is within the margin. Agreement between methods doesn't show that they're right.", "quantities": [{"quantity": "the top above the reactants, in eV", "methods_and_checks": ["Plane-wave PAW DFT. rev-vdW-DF2 made the structures and vibrations, from starts that learned potentials proposed, and r²SCAN+rVV10, optB88-vdW and RPBE are single points on those structures. optB88-vdW is close kin to rev-vdW-DF2, so their agreement shows little. RPBE has no dispersion, so it binds large fragments too weakly, to the slab and to each other. A star marks what is adsorbed. Energies are electronic, with no zero-point energy unless they say so. PET-MAD ran with D3 dispersion. A covered cell keeps its whole layer, and no barrier to getting through that is counted. Against 15 barriers of small molecules on Ru, Rh, Ir and NiAl, derived from measurements (three are those of functionals that match molecular beams, one of them RPBE), the mean absolute error was 0.41 eV (46% of the mean size) in rev-vdW-DF2, 0.50 (55%) in r²SCAN+rVV10, 0.35 (39%) in optB88-vdW and 0.16 (18%) in RPBE. On average rev-vdW-DF2 put the 7 from the gas 0.56 eV (77%) too low, the 5 splittings on the surface 0.29 eV (31%) too low and the 3 recombinations 0.28 eV (22%) too high. In rev-vdW-DF2, 29 differences between them of over 0.2 eV (0.87 on average) were 58% off, and 86% had the right sign. So rev-vdW-DF2 missed our pass mark (0.2 eV and 25%, with differences under 50% off and 85% right in sign). RPBE met it. Trends between faces are barely tested. No measured case had a halogen, a precursor or a large ligand, or was on Mo or a silicide. That check is of clean faces. Among spectators only two values were checked, water's binding among O on Ru and CO's barrier to burning among O on Rh (with 0.44 of a layer, against the measured 0.5), and the mean absolute error was 0.18 eV (20% of the mean size) in rev-vdW-DF2, 0.33 (37%) in r²SCAN+rVV10, 0.18 (21%) in optB88-vdW and 0.27 (30%) in RPBE. These are too few for a pass."], "members": [{"member": "none", "rev-vdW-DF2": 1.22, "r²SCAN+rVV10": 1.38, "optB88-vdW": 1.28, "RPBE": 1.51}, {"member": "O*, 16 in the cell, or 9.1 a nm²", "rev-vdW-DF2": 1.48, "r²SCAN+rVV10": 1.51, "optB88-vdW": 1.62, "RPBE": 1.99}], "agreement": {"margin": 0.05, "all methods but RPBE": {"on_each_member's_sign": {"agree": 2, "disagree": 0}, "on_each_pair's_order": {"agree": 1, "disagree": 0}}, "all methods": {"on_each_member's_sign": {"agree": 2, "disagree": 0}, "on_each_pair's_order": {"agree": 1, "disagree": 0}}, "r²SCAN+rVV10 against rev-vdW-DF2": {"on_each_member's_sign": {"agree": 2, "disagree": 0}, "on_each_pair's_order": {"agree": 1, "disagree": 0}, "mean_difference": 0.095, "mean_absolute_difference_as_percent_of_the_mean_size": 7.0, "mean_absolute_difference_in_changes_between_members_as_percent_of_their_mean_size": 50.0}, "optB88-vdW against rev-vdW-DF2": {"on_each_member's_sign": {"agree": 2, "disagree": 0}, "on_each_pair's_order": {"agree": 1, "disagree": 0}, "mean_difference": 0.1, "mean_absolute_difference_as_percent_of_the_mean_size": 7.4, "mean_absolute_difference_in_changes_between_members_as_percent_of_their_mean_size": 30.8}, "RPBE against rev-vdW-DF2": {"on_each_member's_sign": {"agree": 2, "disagree": 0}, "on_each_pair's_order": {"agree": 1, "disagree": 0}, "mean_difference": 0.4, "mean_absolute_difference_as_percent_of_the_mean_size": 29.6, "mean_absolute_difference_in_changes_between_members_as_percent_of_their_mean_size": 84.6}}}]}